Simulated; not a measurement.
{"material": "amorphous SiO₂/largely crystalline HfO₂ with an oxide layer of 50% Lu and 50% Sr", "family": "dipole layers between amorphous silica and largely crystalline hafnia", "design": {"dopant": "Sr", "codopant": "Lu", "share": 50}, "added_cations_1e14_per_cm2": {"Lu": 3.63, "Sr": 3.63}, "method": "Learned potentials made this structure. NEP89 quenched the two films, and PET-MAD relaxed them, and then, with every mass set to 25 u, melted the middle of the stack at 5000 K, held it at 3200 K for 4.5 ps, cooled it to 1400 K in 9 ps and then to 100 K, and relaxed it. r²SCAN at 500 eV (PAW, Γ point, dipole correction) then relaxed it for up to 12 steps, towards 0.12 eV/Å. Atoms tagged 0 stayed where the potentials put them, and those tagged 2 moved as one body. The undoped stacks' and crystalline oxides' values were calculated beforehand in the DFT code, with the same PAW files. A threshold shift is the vacuum step of a blank, which is the same stack with a layer of HfO₂, less this stack's.", "check_against_measurements": "This method missed its check: for six elements, differences between mean shifts were 0.32 V off, where 0.25 was allowed and predicting no change gives 0.44. That supports a large change's direction, and not its size. The other quantities are unchecked. No measured shift was compared for Lu. Measured with Sr alone, in other stacks: the most negative of five caps of unknown dose (Kirsch et al., Applied Physics Letters, 2008), whose shifts were 0.25 to 0.6 V in size (Sivasubramani et al., VLSI Symposium 2007).", "limits": "There is no silicon channel, gate metal or fixed charge, and the layer was put at the interface by hand. The potentials have no explicit long-range electrostatics. PET-MAD's energies favour large dipoles more than r²SCAN's do, so it probably exaggerates differences between layers. The slab's free faces can set its gap. The melt's height is fixed by an assumed volume for each oxide, which the added thickness mostly repeats.", "note": "This is one small glass. Its step scatters from glass to glass by 0.6 to 1.2 V, depending on the layer, so only the mean of many is a prediction. A state's shares are as the DFT code divides it among the atoms, and another division would give other shares.", "zero_of_the_shifts": "The blank only adds HfO₂ to HfO₂, which should shift nothing, yet its vacuum step lies 0.26 ± 0.05 V from that of the stack with no layer, for an unknown cause. So the zero of these shifts is unsure by about that much, and those from the blank were mostly more negative than the measured ones.", "threshold_shift_of_all_cells_V": {"mean": -0.801, "standard_error": 0.08, "cells": 128, "mean_from_the_stack_with_no_layer": -0.537}, "r2SCAN": {"vacuum_step_hafnia_less_silica_eV": -1.205, "slab_gap_eV": 4.246, "highest_filled_state_shares": {"Si": 0.04, "O": 0.93, "Hf": 0.0, "Sr": 0.0, "Lu": 0.03}, "lowest_empty_state_shares": {"Si": 0.01, "O": 0.45, "Hf": 0.49, "Sr": 0.03, "Lu": 0.02}, "threshold_shift_V": -0.062, "largest_force_left_eV_per_angstrom": 0.099, "dopants": {"Lu": {"effective_coordination_number": 4.96, "oxygen_bond_angstrom": 2.241, "share_of_its_oxygens_on_Si": 0.55, "share_of_its_oxygens_on_Hf": 0.5}, "Sr": {"effective_coordination_number": 4.76, "oxygen_bond_angstrom": 2.54, "share_of_its_oxygens_on_Si": 0.41, "share_of_its_oxygens_on_Hf": 0.77}}, "Si_O_Si_bridges": 38, "oxygens_on_one_Si": 20, "O_O_bonds": 0}, "structure_from_the_learned_potentials": {"cell_angstrom": [10.5, 10.5, 29.0], "elements": "Si O Si O O O O O O Si O O Si O O O Si O O O Si O O O Si O O O O O Si O Si Si Si Si Si Si O O O O O Si Si O O O Si O O Si O Si Si O O Si O Si O O O O Si O O O O O Si O O O O Hf O O O O Hf O O Hf O Hf Hf O O O O O Hf O Hf O Hf O Hf Hf Hf O Hf O Hf O Hf O Hf O O Hf O O Hf O Hf O O O O O O Hf Hf Hf Hf O O O O Hf O O O O O O O O O Hf O O O O O Sr O Sr Sr Lu Lu O O O Lu O Sr Lu O O", "tags": "110101100111101110000000111110101111000111001001001010011001101110010001122221121222121211112112111212122211222112112211121112211222222211112212111111111111111111", "positions_angstrom": [[8.738, 0.384, 16.3], [8.534, 1.62, 15.286], [9.562, 9.841, 6.463], [1.948, 1.238, 11.791], [8.583, 8.67, 5.855], [10.098, 10.009, 16.066], [3.84, 2.778, 10.732], [3.155, 3.699, 8.018], [9.185, 4.072, 5.758], [2.069, 7.949, 13.216], [4.067, 10.278, 9.946], [9.974, 0.272, 11.643], [7.902, 7.991, 9.621], [2.905, 9.26, 7.751], [2.759, 7.916, 9.92], [6.659, 3.442, 10.516], [2.841, 9.444, 9.359], [1.441, 1.63, 7.454], [7.373, 2.01, 5.938], [2.531, 6.176, 7.468], [7.741, 3.559, 6.389], [5.068, 5.57, 7.748], [2.299, 7.861, 5.528], [6.284, 1.317, 8.209], [2.254, 2.62, 11.027], [1.339, 2.797, 9.724], [8.648, 9.445, 9.872], [9.662, 6.044, 12.178], [3.495, 8.026, 13.996], [8.574, 0.166, 7.48], [4.603, 6.856, 14.445], [7.752, 3.458, 8.045], [4.764, 2.664, 14.156], [8.038, 3.288, 9.622], [1.965, 3.721, 13.593], [8.614, 0.33, 10.678], [7.122, 0.737, 6.953], [2.515, 6.272, 5.851], [0.587, 4.054, 7.474], [5.593, 2.412, 12.786], [7.244, 0.383, 11.558], [3.484, 5.499, 9.966], [2.121, 0.061, 5.55], [1.067, 1.28, 5.885], [9.804, 5.781, 10.571], [4.037, 5.784, 5.374], [10.129, 0.573, 5.551], [1.394, 10.055, 9.888], [3.575, 5.255, 8.302], [0.416, 9.106, 6.975], [3.619, 3.73, 13.564], [7.108, 8.424, 6.554], [0.883, 5.874, 10.125], [5.492, 5.781, 6.188], [1.964, 9.177, 6.425], [3.963, 1.558, 15.02], [9.007, 4.27, 14.581], [1.657, 3.068, 8.19], [7.347, 8.009, 8.114], [2.281, 6.543, 10.545], [9.146, 4.326, 10.228], [6.373, 9.893, 6.395], [1.609, 9.279, 12.428], [2.27, 6.714, 12.158], [1.07, 10.436, 11.424], [0.985, 2.749, 5.176], [1.237, 5.369, 5.302], [8.674, 1.797, 9.946], [6.233, 7.219, 5.922], [6.572, 4.59, 5.862], [0.334, 4.105, 5.873], [6.827, 7.653, 10.733], [9.11, 6.9, 9.663], [2.347, 8.158, 22.004], [0.584, 3.225, 23.819], [4.096, 7.044, 22.29], [5.841, 5.638, 21.805], [2.29, 5.499, 18.517], [7.588, 1.908, 20.147], [7.6, 0.418, 23.756], [2.012, 5.504, 16.575], [4.092, 3.229, 23.817], [0.59, 0.416, 23.761], [4.09, 1.793, 22.292], [5.154, 6.06, 13.14], [0.596, 7.042, 22.297], [9.241, 0.801, 19.632], [7.588, 3.227, 23.815], [0.054, 5.978, 16.239], [1.844, 7.653, 17.189], [0.597, 7.083, 20.126], [8.058, 9.655, 19.749], [9.338, 4.377, 23.392], [1.452, 5.045, 14.351], [7.182, 5.618, 18.811], [2.334, 0.381, 21.807], [2.462, 7.397, 19.287], [3.285, 3.79, 16.589], [5.269, 4.219, 16.788], [2.338, 4.376, 23.392], [5.708, 1.998, 19.316], [5.84, 2.909, 21.997], [0.122, 8.086, 16.235], [4.088, 5.668, 23.758], [0.586, 1.791, 22.29], [4.102, 8.476, 23.819], [7.325, 7.705, 16.384], [7.724, 7.065, 20.176], [5.841, 4.378, 23.386], [7.595, 8.477, 23.816], [5.846, 8.161, 21.995], [9.984, 5.88, 14.169], [0.544, 1.811, 20.098], [9.339, 5.637, 21.811], [2.155, 2.229, 16.206], [3.848, 1.748, 20.109], [9.349, 9.629, 23.388], [9.349, 8.159, 22.003], [6.947, 5.536, 16.746], [0.222, 9.794, 19.385], [3.098, 9.31, 19.232], [0.6, 8.474, 23.824], [8.789, 4.524, 18.521], [2.228, 0.51, 19.557], [9.415, 8.219, 19.608], [7.591, 1.793, 22.286], [5.849, 9.626, 23.387], [0.761, 3.486, 16.966], [4.214, 7.192, 20.173], [5.843, 0.384, 21.805], [7.587, 5.67, 23.764], [7.596, 7.044, 22.291], [4.092, 0.418, 23.76], [2.337, 2.905, 22.007], [9.344, 0.384, 21.8], [2.332, 5.633, 21.809], [5.568, 2.297, 17.355], [2.425, 0.88, 17.586], [9.118, 7.776, 17.663], [5.738, 4.296, 18.864], [0.59, 5.666, 23.769], [2.347, 9.627, 23.392], [5.641, 0.111, 18.817], [9.338, 2.911, 21.998], [8.792, 7.423, 14.916], [5.83, 7.833, 15.001], [4.011, 6.007, 15.727], [8.057, 2.494, 13.157], [5.839, 3.525, 15.018], [0.441, 4.415, 19.792], [7.044, 8.415, 12.811], [5.017, 4.348, 11.707], [5.87, 8.79, 19.797], [1.386, 2.432, 14.357], [0.9, 7.683, 14.314], [1.646, 3.783, 12.011], [5.508, 1.263, 10.148], [8.965, 1.285, 17.687], [4.927, 10.463, 16.602], [9.163, 3.501, 16.587], [7.475, 9.804, 16.296], [6.292, 7.592, 18.085]]}, "structure_after_r2SCAN": {"cell_angstrom": [10.5, 10.5, 29.0], "elements": "Si O Si O O O O O O Si O O Si O O O Si O O O Si O O O Si O O O O O Si O Si Si Si Si Si Si O O O O O Si Si O O O Si O O Si O Si Si O O Si O Si O O O O Si O O O O O Si O O O O Hf O O O O Hf O O Hf O Hf Hf O O O O O Hf O Hf O Hf O Hf Hf Hf O Hf O Hf O Hf O Hf O O Hf O O Hf O Hf O O O O O O Hf Hf Hf Hf O O O O Hf O O O O O O O O O Hf O O O O O Sr O Sr Sr Lu Lu O O O Lu O Sr Lu O O", "tags": "110101100111101110000000111110101111000111001001001010011001101110010001122221121222121211112112111212122211222112112211121112211222222211112212111111111111111111", "positions_angstrom": [[8.924, 0.288, 16.096], [8.735, 1.542, 15.105], [9.562, 9.841, 6.463], [2.049, 1.234, 11.747], [8.583, 8.67, 5.855], [10.277, 9.902, 15.88], [3.861, 2.797, 10.608], [3.155, 3.699, 8.018], [9.185, 4.072, 5.758], [2.2, 7.941, 13.166], [4.119, 10.27, 9.934], [10.074, 0.25, 11.614], [7.995, 7.984, 9.581], [2.905, 9.26, 7.751], [2.86, 7.907, 9.906], [6.759, 3.459, 10.521], [2.898, 9.433, 9.35], [1.441, 1.63, 7.454], [7.373, 2.01, 5.938], [2.531, 6.176, 7.468], [7.741, 3.559, 6.389], [5.068, 5.57, 7.748], [2.299, 7.861, 5.528], [6.284, 1.317, 8.209], [2.297, 2.614, 10.961], [1.314, 2.772, 9.71], [8.76, 9.433, 9.825], [9.757, 6.098, 12.069], [3.635, 8.0, 13.922], [8.574, 0.166, 7.48], [4.746, 6.814, 14.312], [7.752, 3.458, 8.045], [4.848, 2.481, 13.924], [8.113, 3.289, 9.602], [2.087, 3.658, 13.507], [8.727, 0.318, 10.637], [7.122, 0.737, 6.953], [2.515, 6.272, 5.851], [0.587, 4.054, 7.474], [5.578, 2.153, 12.53], [7.383, 0.336, 11.546], [3.545, 5.492, 9.959], [2.121, 0.061, 5.55], [1.067, 1.28, 5.885], [9.887, 5.79, 10.473], [4.037, 5.784, 5.374], [10.129, 0.573, 5.551], [1.454, 10.028, 9.876], [3.575, 5.255, 8.302], [0.416, 9.106, 6.975], [3.735, 3.612, 13.411], [7.108, 8.424, 6.554], [0.97, 5.873, 10.045], [5.492, 5.781, 6.188], [1.964, 9.177, 6.425], [4.075, 1.415, 14.853], [9.21, 4.199, 14.416], [1.657, 3.068, 8.19], [7.347, 8.009, 8.114], [2.348, 6.544, 10.515], [9.236, 4.328, 10.167], [6.373, 9.893, 6.395], [1.728, 9.286, 12.421], [2.327, 6.696, 12.119], [1.169, 10.428, 11.411], [0.985, 2.749, 5.176], [1.237, 5.369, 5.302], [8.745, 1.796, 9.923], [6.233, 7.219, 5.922], [6.572, 4.59, 5.862], [0.334, 4.105, 5.873], [6.986, 7.653, 10.75], [9.195, 6.886, 9.534], [2.536, 7.984, 21.806], [0.773, 3.05, 23.621], [4.285, 6.87, 22.092], [6.031, 5.464, 21.607], [2.488, 5.372, 18.382], [7.776, 1.752, 19.944], [7.789, 0.244, 23.558], [2.207, 5.409, 16.444], [4.281, 3.054, 23.619], [0.78, 0.241, 23.564], [4.279, 1.619, 22.094], [5.22, 5.98, 13.014], [0.785, 6.867, 22.099], [9.428, 0.636, 19.432], [7.777, 3.053, 23.617], [0.232, 5.89, 16.125], [2.047, 7.545, 17.072], [0.765, 6.927, 19.945], [8.233, 9.505, 19.579], [9.528, 4.203, 23.194], [1.641, 4.996, 14.268], [7.32, 5.491, 18.598], [2.524, 0.207, 21.609], [2.65, 7.259, 19.158], [3.493, 3.684, 16.407], [5.489, 4.049, 16.531], [2.527, 4.202, 23.194], [5.912, 1.864, 19.087], [6.029, 2.735, 21.799], [0.308, 7.992, 16.164], [4.278, 5.494, 23.56], [0.775, 1.617, 22.092], [4.292, 8.302, 23.621], [7.498, 7.606, 16.214], [7.898, 6.899, 19.983], [6.03, 4.204, 23.188], [7.785, 8.303, 23.619], [6.036, 7.987, 21.797], [10.162, 5.824, 14.034], [0.732, 1.641, 19.908], [9.528, 5.463, 21.613], [2.345, 2.126, 16.077], [4.057, 1.589, 19.903], [9.538, 9.455, 23.19], [9.539, 7.985, 21.806], [7.115, 5.417, 16.531], [0.393, 9.622, 19.16], [3.313, 9.171, 19.08], [0.79, 8.3, 23.626], [8.936, 4.406, 18.334], [2.43, 0.367, 19.377], [9.58, 8.059, 19.454], [7.78, 1.619, 22.088], [6.038, 9.452, 23.189], [0.969, 3.39, 16.867], [4.418, 7.033, 19.984], [6.033, 0.21, 21.607], [7.776, 5.496, 23.566], [7.785, 6.87, 22.093], [4.282, 0.244, 23.562], [2.526, 2.731, 21.809], [9.534, 0.21, 21.602], [2.522, 5.459, 21.611], [5.812, 2.148, 17.104], [2.624, 0.745, 17.416], [9.255, 7.658, 17.506], [5.905, 4.138, 18.62], [0.779, 5.492, 23.571], [2.537, 9.452, 23.194], [5.843, -0.016, 18.591], [9.527, 2.737, 21.801], [8.957, 7.323, 14.77], [6.001, 7.774, 14.828], [4.189, 5.938, 15.586], [8.04, 2.498, 13.068], [5.996, 3.338, 14.713], [0.612, 4.251, 19.578], [7.428, 8.462, 12.787], [5.054, 4.36, 11.576], [6.038, 8.673, 19.619], [1.508, 2.375, 14.27], [1.047, 7.626, 14.253], [1.702, 3.778, 11.948], [5.552, 1.246, 10.202], [9.151, 1.156, 17.5], [5.083, 10.298, 16.398], [9.379, 3.409, 16.416], [7.658, 9.71, 16.058], [6.456, 7.476, 17.898]]}, "run_times": ["melt and quench of 2 cells with the learned potential PET-MAD, 64 runs (162 atoms): 1,963 to 6,374 s each on 4 vCPUs (AMD EPYC, Intel Xeon).", "r²SCAN relaxation, 128 runs (162 atoms): 132 to 959 s each on 16 vCPUs (AMD EPYC, Intel Xeon).", "HSE06 single point, 4 runs (162 atoms): 443 to 1,154 s each on 16 vCPUs (AMD EPYC, Intel Xeon)."]}